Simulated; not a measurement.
{"formula": "Cs4TiS4", "space_group": "P4_2/nmc", "property": "relaxed structure and formation energy", "method": {"name": "r²SCAN+rVV10", "program": "dft"}, "notes": ["A learned potential took the relaxation's first steps, and DFT finished it. No distortion of lower symmetry was looked for, except any that an order of spins or orbitals brings, so the crystal may be unstable against one.", "The hull is built from a list of measured and predicted phases of these elements, in the same method. Most of those were relaxed by a learned potential and then loosely by DFT, which in a few left the potential's cell as it was.", "In our tests the cohesive energies of 22 transition metals missed by 0.4 eV per atom on average, and a compound carries its elements' errors in proportion.", "The formation energy is relative to bcc Cs, ω-Ti (lower in r²SCAN+rVV10 than its usual form) and orthorhombic S₈.", "Our list of phases has no other structure of this formula, so none was compared.", "The gap in r²SCAN+rVV10 is typically 20 to 30% too narrow, by our tests."], "structure": {"origin_choice": 2, "cell": {"a": 9.482, "c": 7.297}, "sites": [["Cs", "8g", 0.25, 0.033, 0.6075], ["Ti", "2a", 0.75, 0.25, 0.75], ["S", "8g", 0.25, 0.5519, 0.0746]], "relaxed_in": "r²SCAN+rVV10", "before_relaxation": {"source": "a calculated one from the Alexandria database", "space_group": "P4_2/nmc", "origin_choice": 2, "cell": {"a": 9.644, "c": 7.444}, "sites": [["Cs", "8g", 0.25, 0.0298, 0.6051], ["Ti", "2a", 0.75, 0.25, 0.75], ["S", "8g", 0.25, 0.5542, 0.0757]]}}, "values": {"formation_energy_eV_per_atom": -1.585, "energy_above_hull_meV_per_atom": 0, "cohesive_energy_eV_per_atom": 3.84, "band_gap_eV": 2.91, "gap_is_direct": true, "least_direct_gap_eV": 2.91, "density_g_per_cm3": 3.58, "volume_Å3_per_atom": 36.45, "magnetic_order": "none", "dimensions_of_bonding": 3, "is_polar": false, "nearest_neighbours_Å": {"Ti–S": 2.27, "Cs–S": 3.5}, "neighbours": {"Cs": "6 S (5 at 3.50 to 3.54 and 1 at 3.97 Å) and 1 Ti at 3.74 Å", "Ti": "4 S at 2.27 Å [TiS₄ tetrahedron]", "S": "1 Ti at 2.27 Å and 6 Cs (5 at 3.50 to 3.54 and 1 at 3.97 Å)"}, "lowest_mixture_of_other_formulas": [{"formula": "Cs2TiS3", "space_group": "Cmcm", "share_of_atoms": 0.667, "formation_energy_eV_per_atom": -1.66, "structure_is_from": "the Materials Project"}, {"formula": "Cs2S", "space_group": "Pnma", "share_of_atoms": 0.333, "formation_energy_eV_per_atom": -1.279, "structure_is_from": "the Materials Project"}], "energy_above_that_mixture_meV_per_atom": -52}, "notes_on_the_results": {"notes": ["The relaxed crystal is itself among the listed phases, one from Alexandria.", "No moments survive from a start with parallel spins.", "The band gap is direct, at M."], "on_the_method": {"known_error": "On compounds with a large volume per atom in our tests, it missed measured formation enthalpies by 0.06 eV per atom and volumes by 1.7% on average. Its competing phases and elements may have used any of our builds. Put on one zero, their energies agreed within 0.13 meV per atom in nine of ten, but about one magnetic run in fifty ended in another state."}}, "run_times": {"relaxation_and_ground_state": ["The learned potential PET-MAD, first guess at the structure, which DFT may not use (18 atoms): 11 s on 4 vCPUs (Intel Xeon).", "r²SCAN+rVV10 single point (18 atoms, 3×3×3 k-mesh, spin-polarised): 20 s on 4 vCPUs (Intel Xeon).", "r²SCAN+rVV10 relaxation, 2 runs (18 atoms): 5 s (3×3×3 k-mesh, 5 steps) and 5 s (72 k-points, 2 steps) on 16 vCPUs (AMD EPYC).", "r²SCAN+rVV10 single point with band energies, 2 runs (18 atoms, 16 k-points): 7 s (bands at 20 k-points) and 13 s (bands at 32 k-points) on 16 vCPUs (Intel Xeon).", "Together these used 10 vCPU-minutes."]}}